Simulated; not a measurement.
{"formula": "Ag2CuPS4", "space_group": "I-4", "property": "piezoelectric response", "method": {"name": "r²SCAN, from the Berry phases and stresses of strained cells, the Born charges and the vibrations at Γ, at 0 K", "program": "dft", "known_error": "In our tests of r²SCAN on three crystals like wurtzite, d₃₃ was 2 to 20% from the measured one, and a soft crystal's coefficients, or those whose electrons' and atoms' parts largely cancel, can be much further off."}, "notes": ["The coefficients are the independent ones of one domain, in Voigt's notation, with x along a and y in the plane of a and b. e is for a held strain, and d for a free crystal.", "The remaining notes are on the crystal's structure and ground state.", "r²SCAN puts Cu's and Ag's filled d levels too high, so such a compound's gap is typically 0.6 to 1.1 eV too narrow, and can close."], "caution": "Some of these results are doubtful; see the notes after them.", "structure": {"cell": {"a": 5.645, "c": 10.004}, "sites": [["Ag", "2a", 0, 0, 0], ["Ag", "2c", 0, 0.5, 0.25], ["Cu", "2b", 0, 0, 0.5], ["P", "2d", 0, 0.5, 0.75], ["S", "8g", 0.1926, 0.2699, 0.6308]], "relaxed_in": "r²SCAN", "starting_structure": "a calculated one from the Alexandria database"}, "values": {"largest_longitudinal_e_C_per_m2": 0.55, "largest_longitudinal_d_pC_per_N": null, "largest_shear_d_pC_per_N": null, "size_of_hydrostatic_d_pC_per_N": 0.0, "largest_longitudinal_g_mV_m_per_N": null, "largest_thickness_coupling_k2_percent": null, "largest_shear_thickness_coupling_k2_percent": null, "largest_clamped_film_e31f_C_per_m2": null, "largest_harvesting_figure_GPa": null, "e_C_per_m2": {"e14": 0.59, "e15": -0.14, "e31": -0.01, "e36": 0.22}, "d_pC_per_N": null, "elastic_constants_GPa": {"C11": 89.6, "C12": 63.5, "C13": 59.3, "C33": 77.1, "C44": 8.7, "C66": 24.3, "C16": -1.4}}, "ground_state": {"method": "r²SCAN", "program": "dft", "energy_above_hull_meV_per_atom": 6, "magnetic_order": "none"}, "notes_on_the_results": {"notes": ["Strain coefficients, for a free crystal, as calculated but too unsure to count: d₁₄ = 67.8, d₁₅ = −16.4, d₃₁ = 0.2 and d₃₆ = 9.2 pC/N.", "The longitudinal e is largest in size along (x, y, z) = (0.51, 0.63, 0.58), at +0.55 C/m². Of that, −0.55 comes from the electrons with the atoms held, and +1.10 from the atoms' shifts.", "The coupling k² of a plate's longitudinal thickness vibration is too unsure to count as a result, since a strain or a vibration is so soft that a small error in its stiffness would change it by more than a quarter. A shear thickness vibration's k² is too unsure to count as a result, since a small error in the forces would change it by more than a quarter.", "A clamped film's transverse coefficient e₃₁,f is too unsure to count as a result, since a small error in the forces would change it by more than a quarter.", "The strain coefficients d are too unsure to count one by one, since together they would change by more than a quarter with C₁₁, C₂₂, … C₆₆ each 1 GPa stiffer and the vibrations stiffer by their likely error. Most of that change comes from the vibrations, the lowest of which is at 17 cm⁻¹. So stiffened, the largest longitudinal d would be 12.0 pC/N, a plate's largest voltage coefficient g would be 125 mV m/N and the largest shear coefficient would be 27.0 pC/N. The crystal isn't polar, so an equal pressure on all sides gives no polarisation.", "Those oversensitive figures came out as follows: the longitudinal k² 3.7%, the shear k² 31.5%, e₃₁,f 0.89 C/m², e₃₁,f²/ε 8.1 GPa, the largest longitudinal d 28.5 pC/N, a plate's largest g 247.7 mV m/N and the largest shear coefficient 69.8 pC/N.", "The lowest vibration at Γ, at 17 cm⁻¹, is too near zero to tell whether the crystal would distort."]}, "run_times": {"this_property": ["r²SCAN DFPT Γ-point phonons, permittivity and Born charges with their ground state (8 atoms, 5×5×5 k-mesh, 6×6×6 k-mesh for the field's response in a reduced basis): 2.2 min on 16 vCPUs (AMD EPYC).", "r²SCAN single point with Berry-phase polarisation, 5 runs (8 atoms, 6×6×6 k-mesh): 38 to 86 s each on 4 vCPUs, summing to 4.6 min.", "Together these used 54 vCPU-minutes."]}}